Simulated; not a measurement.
{"material": "amorphous Sc₀.₈Al₀.₂O₁.₅ on GaN", "family": "amorphous insulators on GaN and silicon carbide", "design": {"channel": "GaN", "host": "Sc", "guest": "Al", "share": 0.2, "nitrogen": 0}, "what": "one periodic stack of amorphous Sc₀.₈Al₀.₂O₁.₅ and GaN(0001), with two interfaces", "formula": "Al9Ga120Sc37H18N120O78", "method": "Quenched from the melt with the learned potential PET-MAD, and partly relaxed in r²SCAN with the channel's inner planes held. The barriers use this stack's line-up, HSE06 edges for the channel, and dielectric-dependent PBE0 edges for the vibrating glass. The channel is two mirrored halves, whose backs are capped with hydrogen and face each other across a gap.", "check_against_measurements": {"summary": "Barriers for holes were compared with 18 photoemission values from three groups, mostly of simple oxides on GaN. A change of insulator within one group's values was 0.63 eV off, against 1.03 eV for predicting no change, but among the metal oxides alone it was hardly better than predicting no change. Barriers for electrons failed the same check (1.6 eV off, no better than no change), and oxynitrides, the interface's own dipole and the other properties are unchecked.", "properties": {"barrier for holes": {"bar": "missed, with an error in a change of 0.63 eV, where 0.5 was allowed and predicting no change gives 1.03", "least_change_taken_as_resolved": "0.65 eV"}}, "failed": {"barrier for electrons": "an error in a change of 1.63 eV, against a bar of 0.50 and 1.60 for predicting no change"}}, "caveats": ["The hybrid's gaps of these glasses can miss those of real films by about 2 eV either way. Silica's is 9.9 eV against a measured 8.9 (Afanas'ev and Stesmans, 2000), and MgO's barriers on GaN are 2.3 eV for holes and 0.1 for electrons, against a measured 1.2 and 2.8 (Supardan and colleagues, 2019)."], "caution": "Some of these results are doubtful; see the notes after them.", "quench_ps": 13.8, "barriers_ev": {"electrons": 1.927, "holes": 0.956}, "r2scan_gap_at_one_k_point_ev": 2.174, "largest_force_left_ev_angstrom": 0.118, "structure_from_learned_potential": {"lattice_angstrom": [[9.567, 5.524, 0.0], [-9.567, 5.524, 0.0], [0.0, 0.0, 46.123]], "sites_fractional": [["Ga", 0.0035, 0.5032, 0.6078], ["Ga", 0.1706, 0.8367, 0.6089], ["Ga", 0.0014, 0.0024, 0.6095], ["Ga", 0.1689, 0.3381, 0.6086], ["Ga", 0.3335, 0.6709, 0.6091], ["Ga", 0.3346, 0.171, 0.6075], ["Ga", 0.5012, 0.5019, 0.6074], ["Ga", 0.6685, 0.8348, 0.6065], ["Ga", 0.5007, 0.0013, 0.6069], ["Ga", 0.6702, 0.3363, 0.607], ["Ga", 0.8375, 0.6724, 0.6082], ["Ga", 0.8373, 0.172, 0.6069], ["N", 0.1687, 0.6704, 0.5943], ["N", 0.3343, 0.0033, 0.5943], ["N", 0.167, 0.1699, 0.5948], ["N", 0.3353, 0.5045, 0.5946], ["N", 0.4998, 0.834, 0.5939], ["N", 0.5024, 0.3361, 0.594], ["N", 0.6694, 0.6679, 0.594], ["N", 0.8365, 0.0035, 0.5944], ["N", 0.6689, 0.169, 0.5937], ["N", 0.8367, 0.5045, 0.5944], ["N", 0.0036, 0.8378, 0.5947], ["N", 0.0031, 0.3373, 0.5939], ["Ga", 0.1672, 0.6673, 0.5521], ["Ga", 0.3331, 0.0002, 0.552], ["Ga", 0.1663, 0.167, 0.5523], ["Ga", 0.3334, 0.5007, 0.5522], ["Ga", 0.4994, 0.8328, 0.5518], ["Ga", 0.5001, 0.3335, 0.5517], ["Ga", 0.6672, 0.6665, 0.5518], ["Ga", 0.8343, 0.0006, 0.552], ["Ga", 0.667, 0.1668, 0.5516], ["Ga", 0.8341, 0.5008, 0.552], ["Ga", 0.0008, 0.8342, 0.5524], ["Ga", 0.0007, 0.334, 0.5518], ["N", 0.0, 0.5, 0.5381], ["N", 0.1667, 0.8333, 0.5381], ["N", 0.0, 0.0, 0.5381], ["N", 0.1667, 0.3333, 0.5381], ["N", 0.3333, 0.6667, 0.5381], ["N", 0.3333, 0.1667, 0.5381], ["N", 0.5, 0.5, 0.5381], ["N", 0.6667, 0.8333, 0.5381], ["N", 0.5, 0.0, 0.5381], ["N", 0.6667, 0.3333, 0.5381], ["N", 0.8333, 0.6667, 0.5381], ["N", 0.8333, 0.1667, 0.5381], ["Ga", 0.0, 0.5, 0.4957], ["Ga", 0.1667, 0.8333, 0.4957], ["Ga", 0.0, 0.0, 0.4957], ["Ga", 0.1667, 0.3333, 0.4957], ["Ga", 0.3333, 0.6667, 0.4957], ["Ga", 0.3333, 0.1667, 0.4957], ["Ga", 0.5, 0.5, 0.4957], ["Ga", 0.6667, 0.8333, 0.4957], ["Ga", 0.5, 0.0, 0.4957], ["Ga", 0.6667, 0.3333, 0.4957], ["Ga", 0.8333, 0.6667, 0.4957], ["Ga", 0.8333, 0.1667, 0.4957], ["N", 0.1667, 0.6667, 0.4818], ["N", 0.3333, 1.0, 0.4818], ["N", 0.1667, 0.1667, 0.4818], ["N", 0.3333, 0.5, 0.4818], ["N", 0.5, 0.8333, 0.4818], ["N", 0.5, 0.3333, 0.4818], ["N", 0.6667, 0.6667, 0.4818], ["N", 0.8333, 1.0, 0.4818], ["N", 0.6667, 0.1667, 0.4818], ["N", 0.8333, 0.5, 0.4818], ["N", 0.0, 0.8333, 0.4818], ["N", 1.0, 0.3333, 0.4818], ["Ga", 0.1667, 0.6667, 0.4394], ["Ga", 0.3333, 1.0, 0.4394], ["Ga", 0.1667, 0.1667, 0.4394], ["Ga", 0.3333, 0.5, 0.4394], ["Ga", 0.5, 0.8333, 0.4394], ["Ga", 0.5, 0.3333, 0.4394], ["Ga", 0.6667, 0.6667, 0.4394], ["Ga", 0.8333, 1.0, 0.4394], ["Ga", 0.6667, 0.1667, 0.4394], ["Ga", 0.8333, 0.5, 0.4394], ["Ga", 0.0, 0.8333, 0.4394], ["Ga", 1.0, 0.3333, 0.4394], ["N", 0.0, 0.5, 0.4255], ["N", 0.1667, 0.8333, 0.4255], ["N", 0.0, 0.0, 0.4255], ["N", 0.1667, 0.3333, 0.4255], ["N", 0.3333, 0.6667, 0.4255], ["N", 0.3333, 0.1667, 0.4255], ["N", 0.5, 0.5, 0.4255], ["N", 0.6667, 0.8333, 0.4255], ["N", 0.5, 0.0, 0.4255], ["N", 0.6667, 0.3333, 0.4255], ["N", 0.8333, 0.6667, 0.4255], ["N", 0.8333, 0.1667, 0.4255], ["Ga", 0.0, 0.5, 0.3831], ["Ga", 0.1667, 0.8333, 0.3831], ["Ga", 0.0, 0.0, 0.3831], ["Ga", 0.1667, 0.3333, 0.3831], ["Ga", 0.3333, 0.6667, 0.3831], ["Ga", 0.3333, 0.1667, 0.3831], ["Ga", 0.5, 0.5, 0.3831], ["Ga", 0.6667, 0.8333, 0.3831], ["Ga", 0.5, 0.0, 0.3831], ["Ga", 0.6667, 0.3333, 0.3831], ["Ga", 0.8333, 0.6667, 0.3831], ["Ga", 0.8333, 0.1667, 0.3831], ["N", 0.1667, 0.6667, 0.3692], ["N", 0.3333, 1.0, 0.3692], ["N", 0.1667, 0.1667, 0.3692], ["N", 0.3333, 0.5, 0.3692], ["N", 0.5, 0.8333, 0.3692], ["N", 0.5, 0.3333, 0.3692], ["N", 0.6667, 0.6667, 0.3692], ["N", 0.8333, 1.0, 0.3692], ["N", 0.6667, 0.1667, 0.3692], ["N", 0.8333, 0.5, 0.3692], ["N", 0.0, 0.8333, 0.3692], ["N", 1.0, 0.3333, 0.3692], ["H", 0.3333, 1.0, 0.3471], ["H", 0.1667, 0.1667, 0.3471], ["H", 0.3333, 0.5, 0.3471], ["H", 0.5, 0.8333, 0.3471], ["H", 0.6667, 0.6667, 0.3471], ["H", 0.6667, 0.1667, 0.3471], ["H", 0.8333, 0.5, 0.3471], ["H", 0.0, 0.8333, 0.3471], ["H", 1.0, 0.3333, 0.3471], ["Ga", 0.0014, 0.4996, 0.9988], ["Ga", 0.1692, 0.8319, 0.9999], ["Ga", 0.0061, 0.0017, 0.9995], ["Ga", 0.167, 0.3317, 0.0009], ["Ga", 0.3343, 0.668, 0.0005], ["Ga", 0.3371, 0.167, 0.9995], ["Ga", 0.5061, 0.5031, 0.0016], ["Ga", 0.67, 0.8372, 0.9996], ["Ga", 0.5034, 0.0006, 0.9974], ["Ga", 0.6708, 0.3355, 0.9996], ["Ga", 0.8374, 0.6701, 0.0011], ["Ga", 0.8366, 0.1675, 0.9979], ["N", 0.1669, 0.6654, 0.0139], ["N", 0.3359, 0.9991, 0.0126], ["N", 0.1711, 0.1664, 0.0144], ["N", 0.3359, 0.5007, 0.0136], ["N", 0.5011, 0.8353, 0.0137], ["N", 0.5043, 0.3348, 0.0141], ["N", 0.6708, 0.6709, 0.0143], ["N", 0.8385, 0.0027, 0.013], ["N", 0.6701, 0.1679, 0.0128], ["N", 0.8362, 0.5015, 0.0135], ["N", 0.0047, 0.8351, 0.0142], ["N", 0.0007, 0.3337, 0.0134], ["Ga", 0.1664, 0.6663, 0.0562], ["Ga", 0.3341, 0.9999, 0.0556], ["Ga", 0.1673, 0.1662, 0.0563], ["Ga", 0.3335, 0.5001, 0.0563], ["Ga", 0.5002, 0.8342, 0.0559], ["Ga", 0.5006, 0.3332, 0.0563], ["Ga", 0.6674, 0.6678, 0.0565], ["Ga", 0.8343, 0.0008, 0.0556], ["Ga", 0.6672, 0.1665, 0.0555], ["Ga", 0.8339, 0.5, 0.0561], ["Ga", 0.001, 0.834, 0.0563], ["Ga", 0.9996, 0.3332, 0.0559], ["N", 0.0, 0.5, 0.0702], ["N", 0.1667, 0.8333, 0.0702], ["N", 0.0, 0.0, 0.0702], ["N", 0.1667, 0.3333, 0.0702], ["N", 0.3333, 0.6667, 0.0702], ["N", 0.3333, 0.1667, 0.0702], ["N", 0.5, 0.5, 0.0702], ["N", 0.6667, 0.8333, 0.0702], ["N", 0.5, 0.0, 0.0702], ["N", 0.6667, 0.3333, 0.0702], ["N", 0.8333, 0.6667, 0.0702], ["N", 0.8333, 0.1667, 0.0702], ["Ga", 0.0, 0.5, 0.1126], ["Ga", 0.1667, 0.8333, 0.1126], ["Ga", 0.0, 0.0, 0.1126], ["Ga", 0.1667, 0.3333, 0.1126], ["Ga", 0.3333, 0.6667, 0.1126], ["Ga", 0.3333, 0.1667, 0.1126], ["Ga", 0.5, 0.5, 0.1126], ["Ga", 0.6667, 0.8333, 0.1126], ["Ga", 0.5, 0.0, 0.1126], ["Ga", 0.6667, 0.3333, 0.1126], ["Ga", 0.8333, 0.6667, 0.1126], ["Ga", 0.8333, 0.1667, 0.1126], ["N", 0.1667, 0.6667, 0.1265], ["N", 0.3333, 1.0, 0.1265], ["N", 0.1667, 0.1667, 0.1265], ["N", 0.3333, 0.5, 0.1265], ["N", 0.5, 0.8333, 0.1265], ["N", 0.5, 0.3333, 0.1265], ["N", 0.6667, 0.6667, 0.1265], ["N", 0.8333, 1.0, 0.1265], ["N", 0.6667, 0.1667, 0.1265], ["N", 0.8333, 0.5, 0.1265], ["N", 0.0, 0.8333, 0.1265], ["N", 1.0, 0.3333, 0.1265], ["Ga", 0.1667, 0.6667, 0.1689], ["Ga", 0.3333, 1.0, 0.1689], ["Ga", 0.1667, 0.1667, 0.1689], ["Ga", 0.3333, 0.5, 0.1689], ["Ga", 0.5, 0.8333, 0.1689], ["Ga", 0.5, 0.3333, 0.1689], ["Ga", 0.6667, 0.6667, 0.1689], ["Ga", 0.8333, 1.0, 0.1689], ["Ga", 0.6667, 0.1667, 0.1689], ["Ga", 0.8333, 0.5, 0.1689], ["Ga", 0.0, 0.8333, 0.1689], ["Ga", 1.0, 0.3333, 0.1689], ["N", 0.0, 0.5, 0.1828], ["N", 0.1667, 0.8333, 0.1828], ["N", 0.0, 0.0, 0.1828], ["N", 0.1667, 0.3333, 0.1828], ["N", 0.3333, 0.6667, 0.1828], ["N", 0.3333, 0.1667, 0.1828], ["N", 0.5, 0.5, 0.1828], ["N", 0.6667, 0.8333, 0.1828], ["N", 0.5, 0.0, 0.1828], ["N", 0.6667, 0.3333, 0.1828], ["N", 0.8333, 0.6667, 0.1828], ["N", 0.8333, 0.1667, 0.1828], ["Ga", 0.0, 0.5, 0.2252], ["Ga", 0.1667, 0.8333, 0.2252], ["Ga", 0.0, 0.0, 0.2252], ["Ga", 0.1667, 0.3333, 0.2252], ["Ga", 0.3333, 0.6667, 0.2252], ["Ga", 0.3333, 0.1667, 0.2252], ["Ga", 0.5, 0.5, 0.2252], ["Ga", 0.6667, 0.8333, 0.2252], ["Ga", 0.5, 0.0, 0.2252], ["Ga", 0.6667, 0.3333, 0.2252], ["Ga", 0.8333, 0.6667, 0.2252], ["Ga", 0.8333, 0.1667, 0.2252], ["N", 0.1667, 0.6667, 0.2391], ["N", 0.3333, 1.0, 0.2391], ["N", 0.1667, 0.1667, 0.2391], ["N", 0.3333, 0.5, 0.2391], ["N", 0.5, 0.8333, 0.2391], ["N", 0.5, 0.3333, 0.2391], ["N", 0.6667, 0.6667, 0.2391], ["N", 0.8333, 1.0, 0.2391], ["N", 0.6667, 0.1667, 0.2391], ["N", 0.8333, 0.5, 0.2391], ["N", 0.0, 0.8333, 0.2391], ["N", 1.0, 0.3333, 0.2391], ["H", 0.3333, 1.0, 0.2612], ["H", 0.1667, 0.1667, 0.2612], ["H", 0.3333, 0.5, 0.2612], ["H", 0.5, 0.8333, 0.2612], ["H", 0.6667, 0.6667, 0.2612], ["H", 0.6667, 0.1667, 0.2612], ["H", 0.8333, 0.5, 0.2612], ["H", 0.0, 0.8333, 0.2612], ["H", 1.0, 0.3333, 0.2612], ["Sc", 0.3464, 0.6773, 0.8856], ["O", 0.6636, 0.8323, 0.6462], ["O", 0.1744, 0.5163, 0.7558], ["O", 0.9953, 0.4674, 0.8586], ["O", 0.6854, 0.0152, 0.7481], ["Sc", 0.8255, 0.3711, 0.8324], ["O", 0.3773, 0.7938, 0.8528], ["Sc", 0.3562, 0.689, 0.7687], ["O", 0.1716, 0.172, 0.6928], ["O", 0.6487, 0.1504, 0.6951], ["Sc", 0.3378, 0.3421, 0.6777], ["Sc", 0.9439, 0.8028, 0.8289], ["O", 0.1735, 0.3195, 0.8067], ["O", 0.1812, 0.2038, 0.9072], ["Sc", 0.0017, 0.6446, 0.8805], ["O", 0.6501, 0.8402, 0.9604], ["Sc", 0.0092, 0.6714, 0.6719], ["O", 0.3237, 0.6653, 0.6497], ["O", 0.3942, 0.5724, 0.7978], ["O", 0.1697, 0.3484, 0.6488], ["O", 0.4175, 0.3446, 0.8022], ["O", 0.0037, 0.3216, 0.9087], ["O", 0.661, 0.4862, 0.7565], ["O", 0.2821, 0.1897, 0.8554], ["O", 0.0288, 0.8362, 0.6964], ["O", 0.645, 0.3214, 0.851], ["O", 0.8487, 0.8478, 0.7307], ["Sc", 0.9724, 0.1618, 0.815], ["Sc", 0.0841, 0.0793, 0.8699], ["Sc", 0.6989, 0.532, 0.9366], ["Sc", 0.6507, 0.3421, 0.7291], ["O", 0.8946, 0.8923, 0.8613], ["O", 0.9794, 0.2234, 0.7691], ["Al", 0.0685, 0.37, 0.873], ["Sc", 0.4596, 0.2518, 0.8339], ["O", 0.1567, 0.6405, 0.6948], ["Al", 0.1754, 0.5036, 0.671], ["O", 0.0225, 0.9905, 0.9595], ["O", 0.1853, 0.0018, 0.7597], ["Sc", 0.6749, 0.5131, 0.6714], ["O", 0.8483, 0.9875, 0.9125], ["Sc", 0.6762, 0.0009, 0.6671], ["O", 0.8914, 0.7329, 0.7874], ["Sc", 0.668, 0.9954, 0.931], ["O", 0.8057, 0.1923, 0.8141], ["Al", 0.8358, 0.8331, 0.8974], ["O", 0.6796, 0.1754, 0.9139], ["O", 0.3655, 0.5108, 0.913], ["Sc", 0.8404, 0.3356, 0.6744], ["Sc", 0.9993, 0.8322, 0.7475], ["O", 0.8499, 0.6875, 0.9607], ["Sc", 0.3389, 0.3393, 0.9421], ["O", 0.3931, 0.8763, 0.7346], ["Sc", 0.8578, 0.3442, 0.9299], ["Sc", 0.7954, 0.2131, 0.7703], ["O", 0.0131, 0.5067, 0.9583], ["Sc", 0.2299, 0.1566, 0.7905], ["O", 0.5411, 0.1543, 0.7494], ["O", 0.6864, 0.3533, 0.9585], ["O", 0.518, 0.5125, 0.9607], ["O", 0.8475, 0.1708, 0.9572], ["Al", 0.1563, 0.3579, 0.769], ["Sc", 0.8538, 0.8426, 0.6826], ["O", 0.8421, 0.18, 0.6476], ["O", 0.0054, 0.003, 0.65], ["Sc", 0.5003, 0.6672, 0.6717], ["Sc", 0.2942, 0.8743, 0.8304], ["O", 0.5033, 0.5004, 0.6479], ["Al", 0.3409, 0.4453, 0.8257], ["O", 0.2528, 0.4628, 0.8599], ["O", 0.4893, 0.4604, 0.851], ["O", 0.022, 0.3625, 0.6928], ["O", 0.5124, 0.8132, 0.9096], ["O", 0.8312, 0.4248, 0.7916], ["Sc", 0.4947, 0.6758, 0.9392], ["O", 0.1707, 0.6605, 0.9061], ["O", 0.3692, 0.1907, 0.9599], ["Sc", 0.3362, 0.8285, 0.6868], ["O", 0.5344, 0.85, 0.6947], ["Sc", 0.6714, 0.84, 0.7308], ["O", 0.8315, 0.0101, 0.6917], ["O", 0.5219, 0.0246, 0.9578], ["O", 0.5146, 0.675, 0.749], ["O", 0.3392, 0.1772, 0.6479], ["Sc", 0.531, 0.1893, 0.936], ["Al", 0.562, 0.0321, 0.7268], ["Sc", 0.0089, 0.1588, 0.9341], ["O", 0.3268, 0.5082, 0.6904], ["O", 0.845, 0.6766, 0.6488], ["O", 0.6644, 0.6724, 0.6923], ["O", 0.5086, 0.3556, 0.9097], ["Al", 0.8339, 0.5637, 0.7731], ["O", 0.347, 0.0116, 0.6922], ["Al", 0.1657, 0.657, 0.9447], ["O", 0.9706, 0.6349, 0.7458], ["Sc", 0.4754, 0.4856, 0.7676], ["O", 0.1662, 0.3046, 0.9617], ["O", 0.2863, 0.3261, 0.7552], ["Sc", 0.1777, 0.0079, 0.6741], ["Sc", 0.0092, 0.1763, 0.6759], ["O", 0.0158, 0.205, 0.8568], ["O", 0.6916, 0.6613, 0.9044], ["O", 0.8227, 0.4984, 0.9063], ["Sc", 0.3509, 0.3662, 0.8836], ["O", 0.6755, 0.3366, 0.6474], ["O", 0.0495, 0.0287, 0.8137], ["Sc", 0.6714, 0.4946, 0.874], ["O", 0.3048, 0.8138, 0.7901], ["O", 0.5078, 0.0053, 0.6468], ["Al", 0.0077, 0.8329, 0.9462], ["O", 0.1084, 0.8073, 0.848], ["Sc", 0.0242, 0.5028, 0.7288], ["Sc", 0.3526, 0.9855, 0.7667], ["O", 0.3633, 0.074, 0.808], ["O", 0.832, 0.4988, 0.6925], ["O", 0.9858, 0.8163, 0.9083], ["O", 0.8415, 0.6088, 0.8504], ["O", 0.8295, 0.3401, 0.7356], ["O", 0.3199, 0.6677, 0.96], ["O", 0.0125, 0.5022, 0.6481], ["Sc", 0.5004, 0.1662, 0.6691], ["O", 0.5219, 0.3407, 0.6949], ["O", 0.1446, 0.8016, 0.9587], ["O", 0.1711, 0.8344, 0.6491]]}, "structure_after_r2scan": {"lattice_angstrom": [[9.567, 5.524, 0.0], [-9.567, 5.524, 0.0], [0.0, 0.0, 46.123]], "sites_fractional": [["Ga", 0.9996, 0.4991, 0.6081], ["Ga", 0.1663, 0.8325, 0.6092], ["Ga", 0.9972, 0.9981, 0.6098], ["Ga", 0.165, 0.3341, 0.6089], ["Ga", 0.3292, 0.6666, 0.6096], ["Ga", 0.3304, 0.1669, 0.6077], ["Ga", 0.4974, 0.4982, 0.6079], ["Ga", 0.6642, 0.8306, 0.6071], ["Ga", 0.497, 0.9976, 0.607], ["Ga", 0.6663, 0.3326, 0.6074], ["Ga", 0.8333, 0.6682, 0.6087], ["Ga", 0.8331, 0.1677, 0.6072], ["N", 0.165, 0.6665, 0.5945], ["N", 0.3305, 0.9996, 0.5944], ["N", 0.163, 0.1662, 0.595], ["N", 0.3317, 0.5007, 0.5949], ["N", 0.496, 0.8301, 0.5942], ["N", 0.4987, 0.3324, 0.5942], ["N", 0.6658, 0.6643, 0.5944], ["N", 0.8324, 0.9994, 0.5946], ["N", 0.6655, 0.1657, 0.5938], ["N", 0.8332, 0.5009, 0.5947], ["N", 0.9997, 0.8339, 0.595], ["N", 0.9994, 0.3334, 0.5941], ["Ga", 0.1669, 0.667, 0.5523], ["Ga", 0.3326, 0.9997, 0.5521], ["Ga", 0.1658, 0.1666, 0.5525], ["Ga", 0.333, 0.5004, 0.5524], ["Ga", 0.499, 0.8325, 0.552], ["Ga", 0.4999, 0.3333, 0.5519], ["Ga", 0.6669, 0.6662, 0.552], ["Ga", 0.8339, 0.0001, 0.5522], ["Ga", 0.6667, 0.1666, 0.5517], ["Ga", 0.8338, 0.5006, 0.5522], ["Ga", 0.0003, 0.8337, 0.5525], ["Ga", 0.0004, 0.3337, 0.5519], ["N", 0.0, 0.5, 0.5381], ["N", 0.1667, 0.8333, 0.5381], ["N", 0.0, 0.0, 0.5381], ["N", 0.1667, 0.3333, 0.5381], ["N", 0.3333, 0.6667, 0.5381], ["N", 0.3333, 0.1667, 0.5381], ["N", 0.5, 0.5, 0.5381], ["N", 0.6667, 0.8333, 0.5381], ["N", 0.5, 0.0, 0.5381], ["N", 0.6667, 0.3333, 0.5381], ["N", 0.8333, 0.6667, 0.5381], ["N", 0.8333, 0.1667, 0.5381], ["Ga", 0.0, 0.5, 0.4957], ["Ga", 0.1667, 0.8333, 0.4957], ["Ga", 0.0, 0.0, 0.4957], ["Ga", 0.1667, 0.3333, 0.4957], ["Ga", 0.3333, 0.6667, 0.4957], ["Ga", 0.3333, 0.1667, 0.4957], ["Ga", 0.5, 0.5, 0.4957], ["Ga", 0.6667, 0.8333, 0.4957], ["Ga", 0.5, 0.0, 0.4957], ["Ga", 0.6667, 0.3333, 0.4957], ["Ga", 0.8333, 0.6667, 0.4957], ["Ga", 0.8333, 0.1667, 0.4957], ["N", 0.1667, 0.6667, 0.4818], ["N", 0.3333, 1.0, 0.4818], ["N", 0.1667, 0.1667, 0.4818], ["N", 0.3333, 0.5, 0.4818], ["N", 0.5, 0.8333, 0.4818], ["N", 0.5, 0.3333, 0.4818], ["N", 0.6667, 0.6667, 0.4818], ["N", 0.8333, 1.0, 0.4818], ["N", 0.6667, 0.1667, 0.4818], ["N", 0.8333, 0.5, 0.4818], ["N", 0.0, 0.8333, 0.4818], ["N", 1.0, 0.3333, 0.4818], ["Ga", 0.1667, 0.6667, 0.4394], ["Ga", 0.3333, 1.0, 0.4394], ["Ga", 0.1667, 0.1667, 0.4394], ["Ga", 0.3333, 0.5, 0.4394], ["Ga", 0.5, 0.8333, 0.4394], ["Ga", 0.5, 0.3333, 0.4394], ["Ga", 0.6667, 0.6667, 0.4394], ["Ga", 0.8333, 1.0, 0.4394], ["Ga", 0.6667, 0.1667, 0.4394], ["Ga", 0.8333, 0.5, 0.4394], ["Ga", 0.0, 0.8333, 0.4394], ["Ga", 1.0, 0.3333, 0.4394], ["N", 0.0, 0.5, 0.4255], ["N", 0.1667, 0.8333, 0.4255], ["N", 0.0, 0.0, 0.4255], ["N", 0.1667, 0.3333, 0.4255], ["N", 0.3333, 0.6667, 0.4255], ["N", 0.3333, 0.1667, 0.4255], ["N", 0.5, 0.5, 0.4255], ["N", 0.6667, 0.8333, 0.4255], ["N", 0.5, 0.0, 0.4255], ["N", 0.6667, 0.3333, 0.4255], ["N", 0.8333, 0.6667, 0.4255], ["N", 0.8333, 0.1667, 0.4255], ["Ga", 0.0, 0.5, 0.3831], ["Ga", 0.1667, 0.8333, 0.3831], ["Ga", 0.0, 0.0, 0.3831], ["Ga", 0.1667, 0.3333, 0.3831], ["Ga", 0.3333, 0.6667, 0.3831], ["Ga", 0.3333, 0.1667, 0.3831], ["Ga", 0.5, 0.5, 0.3831], ["Ga", 0.6667, 0.8333, 0.3831], ["Ga", 0.5, 0.0, 0.3831], ["Ga", 0.6667, 0.3333, 0.3831], ["Ga", 0.8333, 0.6667, 0.3831], ["Ga", 0.8333, 0.1667, 0.3831], ["N", 0.1667, 0.6667, 0.3692], ["N", 0.3333, 1.0, 0.3692], ["N", 0.1667, 0.1667, 0.3692], ["N", 0.3333, 0.5, 0.3692], ["N", 0.5, 0.8333, 0.3692], ["N", 0.5, 0.3333, 0.3692], ["N", 0.6667, 0.6667, 0.3692], ["N", 0.8333, 1.0, 0.3692], ["N", 0.6667, 0.1667, 0.3692], ["N", 0.8333, 0.5, 0.3692], ["N", 0.0, 0.8333, 0.3692], ["N", 1.0, 0.3333, 0.3692], ["H", 0.3333, 1.0, 0.3471], ["H", 0.1667, 0.1667, 0.3471], ["H", 0.3333, 0.5, 0.3471], ["H", 0.5, 0.8333, 0.3471], ["H", 0.6667, 0.6667, 0.3471], ["H", 0.6667, 0.1667, 0.3471], ["H", 0.8333, 0.5, 0.3471], ["H", 0.0, 0.8333, 0.3471], ["H", 1.0, 0.3333, 0.3471], ["Ga", 0.9988, 0.4982, 0.9992], ["Ga", 0.1665, 0.8308, 0.0001], ["Ga", 0.004, 0.0007, 0.9999], ["Ga", 0.1648, 0.3305, 0.0011], ["Ga", 0.3318, 0.6672, 0.0005], ["Ga", 0.3352, 0.166, 0.0], ["Ga", 0.5035, 0.5019, 0.0018], ["Ga", 0.667, 0.8357, 0.9996], ["Ga", 0.5013, 1.0, 0.9978], ["Ga", 0.6684, 0.3344, 0.9998], ["Ga", 0.8348, 0.6689, 0.0015], ["Ga", 0.834, 0.1666, 0.9983], ["N", 0.1646, 0.6647, 0.0141], ["N", 0.3335, 0.9977, 0.0129], ["N", 0.1693, 0.1654, 0.0146], ["N", 0.3338, 0.5002, 0.0137], ["N", 0.4987, 0.8343, 0.0138], ["N", 0.5027, 0.3341, 0.0143], ["N", 0.6687, 0.67, 0.0144], ["N", 0.836, 0.0014, 0.0131], ["N", 0.6681, 0.1673, 0.0131], ["N", 0.8341, 0.5006, 0.0137], ["N", 0.0027, 0.834, 0.0144], ["N", 0.9987, 0.3328, 0.0136], ["Ga", 0.1662, 0.6663, 0.0562], ["Ga", 0.3338, 0.9996, 0.0556], ["Ga", 0.1671, 0.1662, 0.0564], ["Ga", 0.3332, 0.5001, 0.0562], ["Ga", 0.4999, 0.8341, 0.0559], ["Ga", 0.5006, 0.3332, 0.0563], ["Ga", 0.6671, 0.6677, 0.0565], ["Ga", 0.8339, 0.0006, 0.0556], ["Ga", 0.667, 0.1665, 0.0555], ["Ga", 0.8335, 0.4998, 0.0561], ["Ga", 0.0008, 0.8339, 0.0564], ["Ga", 0.9993, 0.333, 0.0559], ["N", 0.0, 0.5, 0.0702], ["N", 0.1667, 0.8333, 0.0702], ["N", 0.0, 0.0, 0.0702], ["N", 0.1667, 0.3333, 0.0702], ["N", 0.3333, 0.6667, 0.0702], ["N", 0.3333, 0.1667, 0.0702], ["N", 0.5, 0.5, 0.0702], ["N", 0.6667, 0.8333, 0.0702], ["N", 0.5, 0.0, 0.0702], ["N", 0.6667, 0.3333, 0.0702], ["N", 0.8333, 0.6667, 0.0702], ["N", 0.8333, 0.1667, 0.0702], ["Ga", 0.0, 0.5, 0.1126], ["Ga", 0.1667, 0.8333, 0.1126], ["Ga", 0.0, 0.0, 0.1126], ["Ga", 0.1667, 0.3333, 0.1126], ["Ga", 0.3333, 0.6667, 0.1126], ["Ga", 0.3333, 0.1667, 0.1126], ["Ga", 0.5, 0.5, 0.1126], ["Ga", 0.6667, 0.8333, 0.1126], ["Ga", 0.5, 0.0, 0.1126], ["Ga", 0.6667, 0.3333, 0.1126], ["Ga", 0.8333, 0.6667, 0.1126], ["Ga", 0.8333, 0.1667, 0.1126], ["N", 0.1667, 0.6667, 0.1265], ["N", 0.3333, 1.0, 0.1265], ["N", 0.1667, 0.1667, 0.1265], ["N", 0.3333, 0.5, 0.1265], ["N", 0.5, 0.8333, 0.1265], ["N", 0.5, 0.3333, 0.1265], ["N", 0.6667, 0.6667, 0.1265], ["N", 0.8333, 1.0, 0.1265], ["N", 0.6667, 0.1667, 0.1265], ["N", 0.8333, 0.5, 0.1265], ["N", 0.0, 0.8333, 0.1265], ["N", 1.0, 0.3333, 0.1265], ["Ga", 0.1667, 0.6667, 0.1689], ["Ga", 0.3333, 1.0, 0.1689], ["Ga", 0.1667, 0.1667, 0.1689], ["Ga", 0.3333, 0.5, 0.1689], ["Ga", 0.5, 0.8333, 0.1689], ["Ga", 0.5, 0.3333, 0.1689], ["Ga", 0.6667, 0.6667, 0.1689], ["Ga", 0.8333, 1.0, 0.1689], ["Ga", 0.6667, 0.1667, 0.1689], ["Ga", 0.8333, 0.5, 0.1689], ["Ga", 0.0, 0.8333, 0.1689], ["Ga", 1.0, 0.3333, 0.1689], ["N", 0.0, 0.5, 0.1828], ["N", 0.1667, 0.8333, 0.1828], ["N", 0.0, 0.0, 0.1828], ["N", 0.1667, 0.3333, 0.1828], ["N", 0.3333, 0.6667, 0.1828], ["N", 0.3333, 0.1667, 0.1828], ["N", 0.5, 0.5, 0.1828], ["N", 0.6667, 0.8333, 0.1828], ["N", 0.5, 0.0, 0.1828], ["N", 0.6667, 0.3333, 0.1828], ["N", 0.8333, 0.6667, 0.1828], ["N", 0.8333, 0.1667, 0.1828], ["Ga", 0.0, 0.5, 0.2252], ["Ga", 0.1667, 0.8333, 0.2252], ["Ga", 0.0, 0.0, 0.2252], ["Ga", 0.1667, 0.3333, 0.2252], ["Ga", 0.3333, 0.6667, 0.2252], ["Ga", 0.3333, 0.1667, 0.2252], ["Ga", 0.5, 0.5, 0.2252], ["Ga", 0.6667, 0.8333, 0.2252], ["Ga", 0.5, 0.0, 0.2252], ["Ga", 0.6667, 0.3333, 0.2252], ["Ga", 0.8333, 0.6667, 0.2252], ["Ga", 0.8333, 0.1667, 0.2252], ["N", 0.1667, 0.6667, 0.2391], ["N", 0.3333, 1.0, 0.2391], ["N", 0.1667, 0.1667, 0.2391], ["N", 0.3333, 0.5, 0.2391], ["N", 0.5, 0.8333, 0.2391], ["N", 0.5, 0.3333, 0.2391], ["N", 0.6667, 0.6667, 0.2391], ["N", 0.8333, 1.0, 0.2391], ["N", 0.6667, 0.1667, 0.2391], ["N", 0.8333, 0.5, 0.2391], ["N", 0.0, 0.8333, 0.2391], ["N", 1.0, 0.3333, 0.2391], ["H", 0.3333, 1.0, 0.2612], ["H", 0.1667, 0.1667, 0.2612], ["H", 0.3333, 0.5, 0.2612], ["H", 0.5, 0.8333, 0.2612], ["H", 0.6667, 0.6667, 0.2612], ["H", 0.6667, 0.1667, 0.2612], ["H", 0.8333, 0.5, 0.2612], ["H", 0.0, 0.8333, 0.2612], ["H", 1.0, 0.3333, 0.2612], ["Sc", 0.333, 0.6683, 0.886], ["O", 0.653, 0.8243, 0.6468], ["O", 0.1525, 0.5007, 0.7572], ["O", 0.9791, 0.4563, 0.8593], ["O", 0.6683, 0.9987, 0.7485], ["Sc", 0.8089, 0.3592, 0.833], ["O", 0.3594, 0.785, 0.8537], ["Sc", 0.3375, 0.6722, 0.769], ["O", 0.1616, 0.1638, 0.693], ["O", 0.6364, 0.1418, 0.6958], ["Sc", 0.3275, 0.3336, 0.6777], ["Sc", 0.9266, 0.7942, 0.8291], ["O", 0.1551, 0.3081, 0.8078], ["O", 0.1713, 0.1951, 0.9081], ["Sc", 0.989, 0.6376, 0.8804], ["O", 0.6407, 0.8349, 0.9606], ["Sc", 0.999, 0.6633, 0.6722], ["O", 0.3138, 0.6564, 0.6501], ["O", 0.3784, 0.5598, 0.7983], ["O", 0.1604, 0.341, 0.6491], ["O", 0.3973, 0.3309, 0.8027], ["O", 0.9965, 0.3169, 0.9093], ["O", 0.6425, 0.4706, 0.7568], ["O", 0.2691, 0.1768, 0.8565], ["O", 0.0171, 0.8267, 0.6969], ["O", 0.6301, 0.3129, 0.8519], ["O", 0.836, 0.839, 0.731], ["Sc", 0.9542, 0.1483, 0.8163], ["Sc", 0.0723, 0.0678, 0.8717], ["Sc", 0.6919, 0.5289, 0.9369], ["Sc", 0.637, 0.3278, 0.7295], ["O", 0.8829, 0.8859, 0.8621], ["O", 0.9593, 0.207, 0.7708], ["Al", 0.0546, 0.3601, 0.8732], ["Sc", 0.4447, 0.2413, 0.8341], ["O", 0.1455, 0.6312, 0.6953], ["Al", 0.1648, 0.4954, 0.6713], ["O", 0.0161, 0.987, 0.96], ["O", 0.1701, 0.9861, 0.7605], ["Sc", 0.665, 0.5053, 0.6723], ["O", 0.8386, 0.9812, 0.9136], ["Sc", 0.6658, 0.9932, 0.6675], ["O", 0.8723, 0.7195, 0.7876], ["Sc", 0.6574, 0.9898, 0.931], ["O", 0.7879, 0.1798, 0.8152], ["Al", 0.8239, 0.8269, 0.8979], ["O", 0.6725, 0.1718, 0.9143], ["O", 0.3552, 0.5042, 0.9133], ["Sc", 0.831, 0.3281, 0.6741], ["Sc", 0.9837, 0.8197, 0.748], ["O", 0.8427, 0.684, 0.9612], ["Sc", 0.3323, 0.3343, 0.9423], ["O", 0.377, 0.8666, 0.7341], ["Sc", 0.8505, 0.341, 0.93], ["Sc", 0.7755, 0.197, 0.7713], ["O", 0.0054, 0.5026, 0.9589], ["Sc", 0.2104, 0.1408, 0.7905], ["O", 0.5303, 0.1411, 0.7502], ["O", 0.6802, 0.3503, 0.9587], ["O", 0.5104, 0.508, 0.9611], ["O", 0.8407, 0.1681, 0.9578], ["Al", 0.1344, 0.3419, 0.77], ["Sc", 0.8428, 0.8354, 0.683], ["O", 0.8326, 0.1718, 0.6478], ["O", 0.9957, 0.9956, 0.6502], ["Sc", 0.4887, 0.6587, 0.672], ["Sc", 0.2769, 0.8623, 0.8302], ["O", 0.4953, 0.4941, 0.6484], ["Al", 0.3238, 0.4324, 0.8259], ["O", 0.2384, 0.4526, 0.8602], ["O", 0.4728, 0.4483, 0.8513], ["O", 0.0106, 0.354, 0.6929], ["O", 0.4997, 0.8072, 0.91], ["O", 0.811, 0.4128, 0.7925], ["Sc", 0.4864, 0.6701, 0.939], ["O", 0.1582, 0.6539, 0.9065], ["O", 0.3652, 0.1885, 0.9606], ["Sc", 0.3242, 0.82, 0.6881], ["O", 0.5236, 0.8429, 0.6954], ["Sc", 0.6541, 0.8225, 0.731], ["O", 0.8218, 0.0029, 0.6918], ["O", 0.5167, 0.0232, 0.9583], ["O", 0.4949, 0.6587, 0.7491], ["O", 0.329, 0.1696, 0.6481], ["Sc", 0.5235, 0.1859, 0.936], ["Al", 0.549, 0.0191, 0.7268], ["Sc", 0.0002, 0.1542, 0.9348], ["O", 0.3156, 0.4992, 0.6908], ["O", 0.8343, 0.6678, 0.6495], ["O", 0.6526, 0.6654, 0.6932], ["O", 0.4981, 0.3507, 0.9102], ["Al", 0.8149, 0.5507, 0.7734], ["O", 0.3367, 0.0045, 0.6922], ["Al", 0.1569, 0.6523, 0.945], ["O", 0.9526, 0.6217, 0.7465], ["Sc", 0.4551, 0.4694, 0.7678], ["O", 0.1603, 0.3003, 0.9621], ["O", 0.2639, 0.3099, 0.7563], ["Sc", 0.1663, 0.9989, 0.6744], ["Sc", 0.9992, 0.1684, 0.676], ["O", 0.0037, 0.1938, 0.8581], ["O", 0.6797, 0.6563, 0.9053], ["O", 0.8122, 0.4933, 0.9067], ["Sc", 0.3359, 0.3566, 0.8839], ["O", 0.667, 0.331, 0.6478], ["O", 0.0306, 0.0155, 0.8132], ["Sc", 0.6564, 0.4859, 0.8745], ["O", 0.2931, 0.8028, 0.7903], ["O", 0.5006, 0.0005, 0.6469], ["Al", 0.9996, 0.8292, 0.9464], ["O", 0.0923, 0.7994, 0.848], ["Sc", 0.0071, 0.4911, 0.7291], ["Sc", 0.3399, 0.9741, 0.767], ["O", 0.3457, 0.062, 0.8084], ["O", 0.8235, 0.4895, 0.6931], ["O", 0.9752, 0.812, 0.9087], ["O", 0.8264, 0.6029, 0.8514], ["O", 0.8158, 0.3286, 0.737], ["O", 0.3116, 0.6634, 0.9602], ["O", 0.0037, 0.4945, 0.6485], ["Sc", 0.49, 0.1585, 0.6692], ["O", 0.5109, 0.3318, 0.6951], ["O", 0.1357, 0.7965, 0.9592], ["O", 0.1598, 0.8268, 0.6494]]}, "definitions": "The barrier for holes is the channel's valence edge less the insulator's, and that for electrons is the insulator's conduction edge less the channel's. By our own rule, the glass's valence edge passes over one filled level for every 20 anions, which in oxides usually puts it 0.2 to 0.7 eV under the highest, and with nitrogen can put it further. Its conduction edge passes over up to as many empty levels that are spread over fewer than ten atoms.", "notes_on_the_results": {"known_limit": "Against 12 measured cases on GaN and SiC, ten of this method's conduction edges were within about 0.8 eV, as often high as low. MgO's was about 3 eV too low, and that of an oxide of Al and Ti 1.5 eV too high. So a change in the barrier for electrons between insulators was no better than predicting none. "}, "run_times": ["r²SCAN and HSE06 on the channel's crystal (4 atoms): 11 s on 16 vCPUs (Intel Xeon).", "melt, quench and vibrations of the glass with PET-MAD, 6 runs (110 atoms): 2,242 to 2,596 s each on 4 vCPUs (AMD EPYC).", "r²SCAN relaxation of the glass in the DFT code, 6 runs (110 atoms): 73 to 520 s each on 16 vCPUs (AMD EPYC, Intel Xeon).", "levels of the glass in the DFT code, once with HSE06 and twice with dielectric-dependent PBE0, 6 runs (110 atoms): 226 to 497 s each on 16 vCPUs (AMD EPYC, Intel Xeon).", "melt and quench of the insulator on the channel with PET-MAD, 10 runs (292 atoms): 612 to 1,667 s each on 16 vCPUs (AMD EPYC, Intel Xeon).", "r²SCAN relaxation of the stack in the DFT code, 10 runs (382 atoms): 312 to 623 s each on 16 vCPUs (AMD EPYC, Intel Xeon)."]}